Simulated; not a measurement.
{"formula": "SrPdCuSi2", "space_group": "I-4m2", "property": "electric field gradients and quadrupole couplings", "method": {"name": "r²SCAN", "program": "our DFT code", "known_error": "In our tests on 74 crystals, 83 quadrupole couplings of various elements lay typically 10% from the measured ones, and within 25% four times in five, though small ones can be far off."}, "notes": ["The gradients are for atoms at rest. Vzz is the tensor's principal value of largest size. A coupling is the size of eQVzz/h, for the isotope's tabulated quadrupole moment Q (Stone, IAEA, INDC(NDS)-0833, 2021).", "The gradient at Pd is what is left of large parts that cancel. In our repeats of gradients over 0.3 × 10²¹ V/m² that passed our other checks, our DFT code's and VASP's sizes differed by over a quarter at 3 of 36 sites of Pd and 12 of 55 of Pt."], "caution": "Some of these results are doubtful; see the notes after them.", "structure": {"cell": {"a": 4.253, "c": 9.903}, "sites": [["Sr", "2a", 0, 0, 0], ["Pd", "2c", 0, 0.5, 0.25], ["Cu", "2d", 0, 0.5, 0.75], ["Si", "4e", 0, 0, 0.375]], "relaxed_in": "r²SCAN", "starting_structure": "a calculated one, made by putting other elements into a structure from the Materials Project or the Crystallography Open Database and relaxing it with the learned potential PET-OMat"}, "values": {"sites": {"Sr": {"Vzz_1e21_V_per_m2": -0.01}, "Pd": {"Vzz_1e21_V_per_m2": 2.38, "asymmetry": 0.0, "isotope": "105Pd", "quadrupole_coupling_size_MHz": 37.9, "highest_NQR_line_MHz": 11.4}, "Cu": {"Vzz_1e21_V_per_m2": 0.71, "asymmetry": 0.0, "Vzz_axis": "along c", "isotope": "63Cu", "quadrupole_coupling_size_MHz": 3.79, "highest_NQR_line_MHz": 1.9}, "Si": {"Vzz_1e21_V_per_m2": 1.93, "asymmetry": 0.05}}}, "ground_state": {"method": "r²SCAN", "program": "our DFT code", "energy_above_hull_meV_per_atom": 16, "magnetic_order": "none"}, "notes_on_the_results": {"notes": ["At Cu, a coarser mesh of k-points changes the gradient by 8%.", "By Löwdin's projections, Cu's d orbitals hold 9.69 electrons, and dxy + dx²−y² − (dxz + dyz)/2 − dz² is 0.00, with z along the axis of Vzz. These counts move charge from anions to cations, so they compare only between sites with like neighbours, and to about 0.03 electron. A positive imbalance makes Vzz more positive, but uneven p orbitals, which aren't counted, often outweigh it.", "At Sr, Pd and Si, a coarser mesh of k-points may change the gradient by up to a quarter, or by 0.04 × 10²¹ V/m² where it is small.", "At Sr the asymmetry comes out as 0.00, and 87Sr's coupling and highest NQR line as 0.109 and 0.018 MHz. Only Vzz is given as a value, and it shows only that the gradient is near zero, since in a metal so small a one may be mostly the k-mesh's noise."]}, "run_times": {"this_property": ["Our DFT code, r²SCAN single point with electric field gradients, 2 runs (5 atoms): 20 s (2,025 k-points) and 37 s (4,500 k-points) on 4 vCPUs (AMD EPYC).", "Our DFT code, r²SCAN single point (5 atoms, 972 k-points): 16 s on 4 vCPUs (AMD EPYC).", "Together these used 4.9 vCPU-minutes."]}}